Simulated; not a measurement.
{"material": "amorphous Sb₄₆Ge₁₃Se₄₁", "nominal_atomic_percent": {"Ge": 13.0, "Sb": 46.0, "Se": 41.0}, "how_its_cells_were_made": "A learned potential (a NEP) cooled 6 melts of about 100 atoms (starting temperature 1200 K) at 0.7 K/ps, under 0.3 GPa, and another, PET-MAD, annealed them. VASP, in r²SCAN+rVV10 without spin, then relaxed each glass's atoms and volume at 0 K. The melts were cooled under a load, which was chosen to bring six trial glasses near their measured densities. So fast a quench leaves more disorder than a real glass has, and the composition may really crystallise or unmix.", "cell": "Number 3 of 6. One cell's values scatter about the glass's.", "atoms_in_the_cell": {"Ge": 13, "Sb": 46, "Se": 41}, "structure": {"method": "A learned potential's quench, last relaxed in r²SCAN+rVV10 by our DFT code.", "cubic_cell_side_angstrom": 14.393, "positions_angstrom": {"Ge": [[3.5, 9.3, 11.02], [6.86, 10.57, 7.92], [7.08, 9.09, 12.78], [7.63, 2.23, 9.7], [0.4, 12.58, 8.6], [13.2, 5.07, 10.01], [13.77, 8.38, 0.15], [3.49, 5.63, 4.74], [2.0, 1.93, 13.33], [8.04, 11.38, 12.17], [8.72, 1.3, 1.7], [10.57, 11.27, 11.86], [13.09, 4.75, 6.47]], "Sb": [[12.07, 0.17, 3.09], [3.34, 12.44, 6.06], [11.21, 3.16, 5.24], [6.1, 5.41, 14.23], [3.64, 7.6, 0.84], [11.17, 2.33, 11.43], [9.06, 10.16, 1.35], [14.26, 6.14, 4.46], [3.11, 14.14, 10.93], [7.69, 12.73, 2.0], [12.71, 0.41, 9.75], [6.4, 6.81, 7.07], [2.27, 10.05, 1.96], [2.19, 6.47, 6.93], [9.85, 3.5, 8.64], [1.79, 4.6, 2.97], [6.87, 10.63, 5.24], [4.25, 5.32, 11.99], [6.75, 13.09, 10.4], [0.01, 10.05, 5.57], [10.76, 6.09, 9.57], [5.34, 3.59, 1.99], [14.33, 13.96, 1.34], [8.5, 6.93, 13.67], [11.87, 7.11, 7.13], [1.45, 2.33, 4.63], [3.19, 4.44, 8.68], [7.63, 3.24, 13.07], [12.86, 13.83, 13.26], [8.67, 8.38, 5.04], [4.9, 14.34, 4.46], [13.07, 8.87, 9.29], [4.1, 8.43, 7.64], [1.22, 12.27, 4.19], [7.87, 4.36, 3.23], [3.61, 2.4, 6.59], [4.21, 9.54, 5.0], [7.97, 8.4, 9.0], [5.52, 9.79, 0.45], [8.44, 14.2, 6.7], [1.65, 11.44, 13.87], [12.26, 5.35, 0.7], [12.32, 11.87, 6.58], [10.58, 12.31, 4.38], [13.65, 14.22, 5.55], [11.24, 0.84, 7.17]], "Se": [[11.53, 11.76, 14.02], [8.89, 0.55, 10.81], [1.49, 1.82, 11.02], [11.46, 7.76, 0.04], [9.38, 3.8, 1.2], [5.78, 5.0, 8.83], [10.87, 9.04, 11.04], [0.31, 6.21, 0.28], [11.94, 5.62, 3.32], [5.78, 2.54, 11.21], [11.13, 1.29, 13.78], [4.98, 11.48, 9.04], [13.33, 3.83, 12.02], [14.12, 9.58, 2.17], [10.56, 9.78, 3.5], [2.89, 4.04, 13.89], [8.53, 12.24, 8.61], [5.16, 4.01, 5.29], [2.27, 14.09, 7.79], [0.29, 2.08, 0.62], [11.78, 12.35, 10.06], [2.75, 7.42, 12.68], [7.45, 13.06, 13.82], [9.15, 4.39, 6.32], [1.22, 10.24, 7.88], [2.98, 0.93, 3.01], [8.06, 1.87, 4.03], [0.16, 9.64, 12.7], [0.17, 7.0, 10.32], [7.47, 8.32, 2.13], [5.77, 8.17, 10.99], [8.49, 5.47, 11.59], [14.17, 3.58, 8.29], [9.8, 9.42, 7.18], [4.07, 11.0, 12.81], [4.9, 7.27, 3.67], [6.53, 1.13, 7.84], [3.36, 0.03, 13.58], [1.18, 12.41, 10.96], [5.14, 12.44, 2.62], [6.33, 1.59, 0.71]]}}, "density": {"method": "The volume that VASP's r²SCAN+rVV10 gave after the learned potential's quench.", "known_error": "It was about 4% under the measured density in 32 chalcogenide glasses and films.", "g_per_cm3": 5.45}, "thermal_conductivity": {"method": "Calculated by the harmonic theory of Allen and Feldman, in r²SCAN+rVV10 without spin, by our plane-wave PAW DFT code. That relaxed the cell's atoms again at its volume, to 0.003 eV/Å, and found its force constants by perturbation theory, at 300 eV and Γ. They were interpolated to 4×4×4 wavevectors, with the long-ranged forces of the Born charges. A mode's diffusivity sums its couplings to the others by the heat flux, and we gave that sum's delta function a Gaussian's standard deviation of 0.34 meV, which is four spacings of the lower half of the modes. The modes have Bose–Einstein statistics, and the structure is frozen at every temperature. Anharmonicity, the long free paths of sound waves, any electrons' heat and a film's interfaces are left out.", "known_error": "It usually reads low, and it failed its check on changes. For about 35 chalcogenide glasses and films at room temperature, it gave a median of about 0.75 of the measured value, and 0.6 to 1.15 for eight in ten. Most bulk selenides read about 0.7, as did Ge₂Sb₂Te₅, the best-measured film, while one laboratory's films and two Te-rich glasses mostly read high. It followed the changes among bulk Ge–Ga–Se glasses, but among like tellurides it did worse than assuming none. Other temperatures are unchecked, and many such glasses soften or crystallise below 600 K.", "at_300_k_w_per_m_k": 0.156, "along_x_y_and_z_at_300_k_w_per_m_k": [0.143, 0.162, 0.163], "by_temperature_w_per_m_k": {"100 K": 0.144, "150 K": 0.151, "200 K": 0.154, "250 K": 0.155, "300 K": 0.156, "400 K": 0.157, "500 K": 0.157, "600 K": 0.158}}, "dielectric_response": {"method": "Perturbation theory in r²SCAN+rVV10 by our DFT code, on one shifted k-point, with the ions' part from the harmonic modes at Γ. One soft mode can dominate that part in a cell.", "known_error": "These weren't checked against measurements, and defect levels in a quenched cell's gap can inflate them. In 99 chalcogenide cells the electronic constant was a median 6% above that of a method in VASP, and the static one 9%. In this cell, the program warned that the k-points may be too few for this response.", "electronic_dielectric_constant": 18.5, "static_dielectric_constant": 35.1, "mean_born_charges_e": {"Ge": 2.06, "Sb": 1.5, "Se": -2.34}}, "run_times": ["r²SCAN+rVV10 relaxation, perturbation theory with a field and Allen–Feldman sums in our DFT code (100 atoms): 990 s on 16 vCPUs (AMD EPYC)."]}